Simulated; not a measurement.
{"formula": "La4Ga3Ge", "space_group": "Pmm2", "property": "plasma frequency and Fermi velocity", "method": {"name": "r²SCAN", "program": "The DFT code and BoltzTraP2 26.3.1", "known_error": "In our tests on 28 metals, its plasma frequencies missed the measured ones by 13% in the median and were mostly too high, most of all in the magnets Fe and FeSn, at 1.7 and 2.6 times the measured."}, "notes": ["BoltzTraP2 interpolated the bands from 1100 irreducible k-points. The sums over the Fermi surface are at 300 K, without spin–orbit coupling. The plasma frequency is Drude's, unscreened. All electrons are taken to have one mean free path λ, which isn't calculated. Correlations that make electrons heavier are left out.", "These are the figures of the magnetic order that is given, and can change much with that order.", "The remaining notes are on the crystal's structure and ground state.", "r²SCAN can give a metal moments that are too large, or that the real one lacks, and can choose the wrong order."], "caution": "The crystal's structure or ground state is in some doubt; see the notes after the results.", "structure": {"cell": {"a": 4.216, "b": 4.581, "c": 11.538}, "sites": [["La", "1a", 0, 0, 0], ["La", "1b", 0, 0.5, 0.5025], ["La", "1c", 0.5, 0, 0.2806], ["La", "1d", 0.5, 0.5, 0.7839], ["Ga", "1a", 0, 0, 0.7088], ["Ga", "1b", 0, 0.5, 0.2101], ["Ga", "1c", 0.5, 0, 0.5736], ["Ge", "1d", 0.5, 0.5, 0.0719]], "relaxed_in": "r²SCAN", "starting_structure": "a calculated one from the Alexandria database"}, "values": {"plasma_frequency_eV": 2.25, "rms_fermi_velocity_1e5_m_per_s": 3.01, "resistivity_times_mean_free_path_1e-16_ohm_m2": 32.3, "lowest_plasma_frequency_eV": 1.57, "highest_plasma_frequency_eV": 3.16, "resistivity_times_mean_free_path_along_best_axis_1e-16_ohm_m2": 17.2, "resistivity_times_mean_free_path_along_worst_axis_1e-16_ohm_m2": 61.7, "spin_polarisation_of_current_percent": 31}, "ground_state": {"method": "r²SCAN", "program": "dft", "energy_above_hull_meV_per_atom": 15, "magnetic_order": "ferromagnetic", "kind_of_order_is_decided_in_this_method": false}, "notes_on_the_results": {"notes": ["The plasma frequency is 3.16 eV along a, 1.66 along b and 1.57 along c, with a root mean square of 2.25.", "The resistivity times λ is 17.2 × 10⁻¹⁶ Ω m² along a, 54.2 along b and 61.7 along c, with a harmonic mean of 32.3.", "The mean plasma frequency is 1.82 eV for the majority spin and 1.32 eV for the minority spin, which add in squares. In these sums the two spins have 0.44 and 0.16 states per eV and atom, with root-mean-square velocities of 2.85 and 3.41 × 10⁵ m/s. With one relaxation time, the current's spin polarisation is 31%, in favour of the majority spin.", "The remaining notes are on the crystal's structure and ground state.", "The magnetic order is undecided, since the lowest states are too close to rank with confidence."]}, "run_times": {"this_property": ["r²SCAN single point with band energies, 7 runs (8 atoms, 432 k-points, spin-polarised): from 38 s (bands at 72 k-points) to 2.1 min (bands at 1,100 k-points) on 16 vCPUs (AMD EPYC), summing to 7.8 min.", "BoltzTraP2, band interpolation and Boltzmann transport, 4 runs (8 atoms): from 3 s (14 bands, 72 irreducible k-points) to 10 s (15 bands, 1,100 irreducible k-points) on 4 vCPUs (AMD EPYC), summing to 21 s.", "Together these used 2.1 vCPU-hours."]}}